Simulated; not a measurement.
{"formula": "Sr3Al2SnSi", "space_group": "Imm2", "property": "orbital make-up of the electronic states", "method": {"name": "r²SCAN, with Löwdin's projections of the states", "program": "our DFT code", "known_error": "In our tests on 61 crystals, our DFT code and VASP agreed within 0.05 eV on a centre and 1 point on a share nine times in ten, but another choice of orbitals often changes a share by 10 to 60% of itself, and typically moves a centre by 0.1 eV, or by 0.3 for an early metal's d and 0.7 for a metal's p."}, "notes": ["Our DFT code projects the states on free atoms' orbitals, made orthogonal by Löwdin's method, and our own script averages over energy, so counts and shares are approximate.", "A shell's centre is the mean energy of the middle 80% of its filled states, over all its element's atoms, and its marks are the means around their 10% and 90% points. Its count includes its share of the bonds, so a formally empty shell has one too.", "Energies are from the Fermi level, and states are counted down to −17 eV. A shell may have gaps between its marks, so its centre is a mean and needn't be a level. Weight in a distant band can pull a mark far out, and the centre too.", "Densities of states are of both spins, and are converged to about 5%, except beside narrow peaks and in dips. Those at the Fermi level are averaged over about 0.1 eV, so beside a steep edge they take in its tail.", "The rest of the states lies in shells that aren't named, such as most elements' outer s, or in no orbital, as between the atoms. Most metals' empty p shells aren't projected on, so their neighbours' counts and shares take in part of that weight.", "The empty d shell of Sr is projected on for the shares, and not for the counts.", "The d shell of Sr is wide enough to take in part of the neighbours' states, so its weight at the Fermi level can be too high.", "These states are calculated without spin–orbit coupling, which would split Sn 5p."], "values": {"filled_shells": {"Al 3p": {"electrons_per_atom": 2.6, "centre_eV": -2.55, "lower_mark_eV": -7.0, "upper_mark_eV": -0.6}, "Sn 5s": {"electrons_per_atom": 1.5, "centre_eV": -7.51, "lower_mark_eV": -8.6, "upper_mark_eV": -3.9}, "Sn 5p": {"electrons_per_atom": 3.8, "centre_eV": -2.02, "lower_mark_eV": -4.3, "upper_mark_eV": -0.9}, "Si 3p": {"electrons_per_atom": 3.7, "centre_eV": -2.05, "lower_mark_eV": -4.2, "upper_mark_eV": -0.9}}, "states_at_the_fermi_level_per_eV_per_atom": 0.28, "mean_states_per_eV_per_atom_in_ranges_from_the_fermi_level": {"−1.5 to 0 eV": 0.47, "−0.3 to 0 eV": 0.25, "0 to 0.3 eV": 0.27, "0 to 1.5 eV": 0.51}, "shares_at_the_fermi_level_percent": {"Sr 4d": 55, "Al 3p": 22, "Sn 5p": 7, "Si 3p": 7, "the rest": 9}, "states_at_the_fermi_level_per_eV_per_atom_of_its_element": {"Sr 4d": 0.36, "Al 3p": 0.22, "Sn 5s": 0.003, "Sn 5p": 0.14, "Si 3p": 0.14}}, "structure": {"cell": {"a": 4.348, "b": 4.925, "c": 19.573}, "sites": [["Sr", "2a", 0, 0, 0], ["Sr", "2a", 0, 0, 0.3679], ["Sr", "2b", 0, 0.5, 0.6783], ["Al", "2b", 0, 0.5, 0.1125], ["Al", "2b", 0, 0.5, 0.2424], ["Sn", "2a", 0, 0, 0.8226], ["Si", "2a", 0, 0, 0.5431]], "relaxed_in": "r²SCAN", "starting_structure": "a calculated one from the Open Quantum Materials Database"}, "ground_state": {"method": "r²SCAN", "program": "our DFT code", "energy_above_hull_meV_per_atom": 15, "magnetic_order": "none"}, "notes_on_the_results": {"notes": ["Within 1.5 eV of the Fermi level the density of states, per eV and atom and averaged over about 0.1 eV, is highest (0.78) at −1.20 eV. Within 1.5 eV of the Fermi level it is lowest (0.21) at −0.30 eV."]}, "run_times": {"this_property": ["Our DFT code, r²SCAN single point with density of states, 2 runs (7 atoms, 9×9×9 k-mesh, 16×16×16 k-mesh for the density of states): 55 to 60 s each on 16 vCPUs (AMD EPYC).", "Of these, the runs added for the analysis of the shells (methods run: r²SCAN) used 15 vCPU-minutes.", "Of these, the runs added for the analysis of the Fermi level (methods run: r²SCAN) used 16 vCPU-minutes.", "A calculation may also rest on runs that weren't added for it."]}}